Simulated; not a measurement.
{"title": "On α-AlF₃(01-12) at its sixfold site, SiCl₄ hands one Cl to one Al atom that has 2 already, and leaves with one of the surface's halogen atoms", "sort": "barrier of a ligand exchange", "process": "A model of a step in thermal atomic layer etching. Materials and reagents are varied systematically, so this pair needn't be a known or workable etch.", "equation": "F* + SiCl₄ → Cl* + SiFCl₃", "notation": "A star marks what is bound to the surface. Each gas is the one written molecule, though some would condense or form dimers, as those of Al and Ga do strongly.", "surface": "α-AlF₃(01-12) at its sixfold site. The reacting atom is one of the top Al atoms, chosen for its bonds to F. Before any exchange it has 6 F as neighbours, of which 1 F is terminal. Only paths that hand the ligand to that atom were searched. It already carries 2 Cl in place of as many of the surface's F, in the lowest form that a search with the potential and DFT's relaxations found. That state may be metastable, since the learned potential met a form 0.64 eV below its own lowest, in which a ligand was no longer bonded to the reacting atom, and which DFT didn't calculate.", "series": [{"series": "On fluorides and fluorinated surfaces, SiCl₄ hands one Cl to a metal atom that has 2 already, and leaves with one of the surface's halogen atoms", "what_changes": "the surface", "here": "α-AlF₃(01-12) at its sixfold site"}, {"series": "On surfaces of AlF₃, SiCl₄ hands one Cl to a metal atom that has 2 already, and leaves with one of the surface's halogen atoms", "what_changes": "the face or the site", "here": "α-AlF₃(01-12) at its sixfold site"}, {"series": "On α-AlF₃(01-12) at its sixfold site, a reagent hands one Cl to one Al atom that has 2 already, and leaves with one of the surface's halogen atoms", "what_changes": "the reagent", "here": "SiCl₄"}, {"series": "On α-AlF₃(01-12) at its sixfold site, SiCl₄ hands one Cl after another to one Al atom", "what_changes": "the number that the atom has already", "here": 2}], "method": {"slab": "The slab was cut from the crystal, at r²SCAN+rVV10's lattice, as a stoichiometric and nonpolar one whose ending the learned potential PET-MAD chose. Both its sides were relaxed in r²SCAN+rVV10 before its lowest atoms were held. For this record DFT relaxed all but the 56 held atoms of the slab's 192 (Al₄₈Cl₂F₁₄₂), in a periodic cell of 13.87 by 13.87 Å at 88° (1.92 nm²) that is 27.5 Å high.", "dft": "Plane-wave PAW DFT, with a cutoff of 570 eV (around which the plane waves fade out), the Γ point alone, Gaussian smearing of 0.02 eV and a dipole correction. Each gas is one molecule in a box, at the same cutoff. Structures were converged on r²SCAN+rVV10's own forces, to 0.03 eV/Å unless a doubt says otherwise, by our optimiser, in which a learned potential only chooses the next point. Each energy is then a single point with a search for lower electronic states, magnetic ones included. The values in HSE06-D3(BJ), rev-vdW-DF2, RPBE and ωB97M-V are such single points on r²SCAN+rVV10's structures, and not those methods' own minima or saddles. RPBE has no dispersion term, so can put a state that dispersion binds, as it does a large adsorbed molecule, far too high.", "search": "Paths were searched with the potential PET-MAD (PET-MAD-S 1.6, learned from r²SCAN without spin), with D3(BJ) added. From 64 choices of reacting atoms it relaxed 234 poses with the bonds half made, tried to climb from 42 of them to saddles, and drove the bonds from 20 other starts, and found 12 paths, repeats included. The choices were of these sorts: Si goes to a bridging F of the same Al atom; Si goes to a bridging F that isn't bonded to that Al atom; Si goes to a terminal F that isn't bonded to that Al atom. 3 of the lowest paths were then tried in DFT. The record gives one that runs downhill from the gas if there is one, and otherwise the lowest, preferring those without side reactions. Each saddle has a negative curvature in DFT, and was followed down on both sides. A lower path, or another reaction altogether, may exist. Any barrier between the gas and the path's start wasn't searched for in DFT. Where a path's products lie above its saddle, it was ranked mostly by their energy in the potential. The potential also searched for deeper bound states, from about 30 starts in which the ligand had already passed. In r²SCAN+rVV10, none had a rise to the products over 0.1 eV above the path's largest.", "zero_point_terms": "They are harmonic, from the vibrations of 6 atoms at and around the reacting bonds, with all the others held. None is given for a value whose free molecule isn't wholly among those atoms.", "warnings": "The optimiser's points go through the program's interface for dynamics, which can warn of a trajectory's energy whenever the search jumps to an unrelated structure. A real change of electronic state at a given structure shows against its single point, and is then listed as a doubt."}, "known_errors": ["This sort missed our check against the temperatures at which chlorosilanes begin to exchange Cl for F on fluoride powders, which tests only an order. Over 14 cases, the path's highest point over the free reagent in r²SCAN+rVV10 put 16 of 22 like pairs (73%) in the measured order, where the mark was 75% and chance gives 50%. No other reagent or sort of surface was tested. Si(CH₃)₄, which doesn't react, lay above SiCl₄ on 5 of the 5 fluorides that have both values, where the mark was 5 of 6. No single step's measured barrier was found.", "A search with twice the effort and another seed led DFT to a highest saddle or a product over 0.1 eV lower in 8 of 28 repeated cases (by up to 1.19 eV), and to another sort of outcome in 3. On bare oxides alone, it found a lower one in 4 of 7. A finer k-mesh changed 14 cases' energies by 0.003 eV on average (0.4% of their mean size), and by at most 0.01.", "Molecules and crystals passed our check of the changes between like cases, against measured or tabulated enthalpies, which include the vibrations that these energies lack. r²SCAN+rVV10's mean errors, with their shares of the enthalpies' mean size, were 0.17 eV (5%) for 19 sublimations of halides, 0.10 eV (9%) for 13 gaseous dimers and adducts, 0.31 eV (33%) for 9 gas reactions that each exchange two to four F for Cl (half of it from InF₃ alone) and 0.33 eV (35%) for 4 reactions that form gaseous acetylacetonates. In the first two groups its values mostly lie above the enthalpies. On r²SCAN+rVV10's structures the four shares were 4, 8, 50 and 52% in HSE06-D3(BJ); 11, 10, 39 and 46% in rev-vdW-DF2; 43, 42, 41 and 53% in RPBE; 4, 5, 35 and 24% in ωB97M-V.", "Energies are electronic ones, extrapolated to no smearing, with no zero-point, thermal or entropy terms and no spin–orbit coupling. They hold for this slab and coverage, and the slab's size wasn't varied for this case."], "doubts": ["Some of these results are doubtful; see the notes after them."], "reacting_bonds": {"site_and_mechanism": "Si goes to a bridging F that isn't bonded to that Al atom", "bonds_to_form": ["Cl194–Al18", "Si193–F103"], "bonds_to_break": ["Si193–Cl194"], "bonds_free_to_break_or_stay": ["F103–Al16", "F103–Al36"]}, "outcome": "One saddle was found on the path. After that the atoms had to be dragged into the product's bonding, and fell out of it when they were let go, so the path's end is no minimum. The path's end lies 1.39 eV above the saddle, so the whole step needs more than its barrier. The step's largest rise is from intermediate 1 to the products apart.", "values": [{"quantity": "barrier, for a part of the step", "definition": "The energy of the saddle less that of the adsorbed complex. The path itself starts 0.06 eV above the latter, and no barrier between those two was calculated.", "eV": {"r²SCAN+rVV10": 0.71, "HSE06-D3(BJ)": 0.78, "rev-vdW-DF2": 0.77, "RPBE": 1.09, "ωB97M-V": 0.72}, "agreement": "The slab's 4 methods with dispersion span 0.07 eV, or 10% of r²SCAN+rVV10's value.", "zero_point_term_to_add_eV": {"r²SCAN+rVV10": -0.02}}, {"quantity": "saddle's energy from the gas, for a part of the step", "definition": "The energy of the saddle less that of the reactants apart. It's negative where the saddle lies below the gas's level.", "eV": {"r²SCAN+rVV10": 0.04, "HSE06-D3(BJ)": 0.13, "rev-vdW-DF2": 0.27, "RPBE": 1.51, "ωB97M-V": 0.05}, "agreement": "The slab's 4 methods with dispersion agree on the sign, and span 0.23 eV. RPBE, without dispersion, has the same sign as r²SCAN+rVV10."}, {"quantity": "largest rise", "definition": "Each method's own largest rise from one state to a later one, between the reactants and the products, among the states that it calculated. In r²SCAN+rVV10 it's from intermediate 1 to the products apart.", "eV": {"r²SCAN+rVV10": 1.3, "HSE06-D3(BJ)": 1.22, "rev-vdW-DF2": 1.05, "RPBE": 1.51, "ωB97M-V": 1.28}, "agreement": "The slab's 4 methods with dispersion span 0.25 eV, or 19% of r²SCAN+rVV10's value."}, {"quantity": "adsorption energy", "definition": "The energy of the adsorbed complex less that of the reactants apart. It's negative where the gas binds, before it reacts. Only places near the reacting sites were searched.", "eV": {"r²SCAN+rVV10": -0.67, "HSE06-D3(BJ)": -0.65, "rev-vdW-DF2": -0.5, "RPBE": 0.41, "ωB97M-V": -0.67}, "agreement": "The slab's 4 methods with dispersion agree on the sign, and span 0.17 eV, or 25% of r²SCAN+rVV10's value. RPBE, without dispersion, has the opposite sign to r²SCAN+rVV10."}, {"quantity": "reaction energy", "definition": "The energy of the products apart less that of the reactants apart. It's negative where the step releases energy. The surface after was relaxed from this path's end, and may not be in its lowest form.", "eV": {"r²SCAN+rVV10": 0.49, "HSE06-D3(BJ)": 0.49, "rev-vdW-DF2": 0.54, "RPBE": 0.7, "ωB97M-V": 0.46}, "agreement": "The slab's 4 methods with dispersion agree on the sign, and span 0.08 eV, or 16% of r²SCAN+rVV10's value. RPBE, without dispersion, has the same sign as r²SCAN+rVV10."}], "notes": ["Once the gas had left, the ligand moved to another atom, from Al18 to Al17.", "Where two minima follow each other on the path, the saddle between them wasn't located. They can differ in conformation or in bonding.", "No rate is given, since the barrier or the vibrations that were calculated don't support one."], "states": {"about": "All of these are r²SCAN+rVV10's, unless a key names another method. An atom's number is its place in the cell, and a bonded neighbour is any atom within about 1.3 times the sum of the covalent radii, which at a saddle can be a mere contact. Energies count from the surface before the step, with any arriving gas far away. An imaginary wavenumber is from DFT's curvature along a direction that the optimiser's model gave, so its size is a lower limit. A slab's gap and edges are those of the whole thin slab at its k-points, surface states and underside included, so they aren't the material's own. Where a molecule has no bound empty level, its LUMO is a state of its box. The dipole is the whole cell's, and is positive where its positive end is on top.", "in_order": [{"state": "the surface before the step", "is": "a minimum", "lengths_Å": {"F103–Al16": 1.76, "F103–Al36": 1.79}, "bonded_neighbours_Å": {"Al16": "F103 1.76, F100 1.77, F101 1.78, F102 1.81, F104 1.82, Cl192 2.50", "Al18": "F104 1.78, F65 1.80, F105 1.84, F61 1.87, Cl192 2.30, Cl191 2.34", "Al36": "F178 1.66, F103 1.79, F148 1.83, F143 1.85, F106 1.86, F92 1.89", "F103": "Al16 1.76, Al36 1.79"}, "bader_charges_e": {"Al16": 2.64, "Al18": 2.61, "Al36": 2.66, "F103": -0.9}, "gap_eV": {"r²SCAN+rVV10": 6.25, "HSE06-D3(BJ)": 7.2}, "band_edges_from_the_vacuum_eV": {"r²SCAN+rVV10": {"highest_filled": -9.47, "lowest_empty": -3.22}, "HSE06-D3(BJ)": {"highest_filled": -10.18, "lowest_empty": -2.98}}, "dipole_e_Å": 0.25}, {"state": "the arriving gas", "is": "a molecule of SiCl₄", "lengths_Å": {"Si193–Cl194": 2.02}, "bonded_neighbours_Å": {"Si193": "Cl197 2.02, Cl194 2.02, Cl195 2.02, Cl196 2.02", "Cl194": "Si193 2.02"}, "bader_charges_e": {"Si193": 3.03, "Cl194": -0.76}, "homo_lumo_gap_eV": {"r²SCAN+rVV10": 7.08, "HSE06-D3(BJ)": 7.89}}, {"state": "the adsorbed complex", "is": "a minimum off the path, the lowest that was found with the gas whole, which may lie at another site", "energy_eV": -0.67, "lengths_Å": {"Si193–Cl194": 2.1, "Cl194–Al17": 2.57, "Cl194–Cl191": 3.3}, "bonded_neighbours_Å": {"Al17": "F106 1.76, F151 1.77, F107 1.78, F137 1.78, F105 1.81, Cl194 2.57", "Cl191": "Al29 2.26, Al18 2.36", "Si193": "Cl195 2.00, Cl197 2.00, Cl196 2.01, Cl194 2.10", "Cl194": "Si193 2.10, Al17 2.57"}, "bader_charges_e": {"Al17": 2.65, "Cl191": -0.8, "Si193": 3.02, "Cl194": -0.77, "sum over the atoms from the gas": 0.06}, "gap_eV": {"r²SCAN+rVV10": 6.15, "HSE06-D3(BJ)": 7.07}, "dipole_e_Å": 0.81, "other_bonds_since_the_reactants": "Al17–Cl194 formed"}, {"state": "the path's start", "is": "a minimum", "energy_eV": -0.61, "lengths_Å": {"Cl194–Al18": 5.51, "Si193–F103": 5.57, "Si193–Cl194": 2.02, "F103–Al16": 1.76, "F103–Al36": 1.79}, "other_bonds_since_the_reactants": "Al34–Cl197 formed"}, {"state": "the saddle", "is": "a saddle", "energy_eV": 0.04, "lengths_Å": {"Cl194–Al18": 3.83, "Si193–F103": 4.19, "Si193–Cl194": 2.85, "F103–Al16": 1.82, "F103–Al36": 1.76}, "angles_deg": {"Si193–Cl194–Al18": 130, "Cl194–Si193–F103": 60, "Al16–F103–Si193": 146, "Al36–F103–Si193": 56}, "imaginary_wavenumber_per_cm": 129, "bonded_neighbours_Å": {"Al16": "F100 1.77, F101 1.79, F104 1.82, F102 1.82, F103 1.82, Cl192 2.42", "Al18": "F104 1.79, F105 1.79, F65 1.81, F61 1.86, Cl191 2.34, Cl192 2.36", "Al36": "F106 1.74, F103 1.76, F92 1.78, F148 1.79, F143 1.81, F178 1.91", "F103": "Al36 1.76, Al16 1.82", "Si193": "F178 1.71, Cl196 2.01, Cl195 2.01, Cl197 2.09", "Cl194": "Al17 2.26"}, "bader_charges_e": {"Al16": 2.64, "Al18": 2.61, "Al36": 2.67, "F103": -0.9, "Si193": 3.03, "Cl194": -0.74}, "gap_eV": {"r²SCAN+rVV10": 4.36, "HSE06-D3(BJ)": 5.26}, "dipole_e_Å": 0.9, "other_bonds_since_the_reactants": "Al17–Cl194, Al34–Cl197 and F178–Si193 formed"}, {"state": "intermediate 1", "is": "a minimum", "energy_eV": -0.81, "lengths_Å": {"Cl194–Al18": 3.86, "Si193–F103": 4.19, "Si193–Cl194": 4.23, "F103–Al16": 1.81, "F103–Al36": 1.75}, "bonded_neighbours_Å": {"Al16": "F100 1.77, F101 1.79, F103 1.81, F104 1.81, F102 1.82, Cl192 2.41", "Al18": "F105 1.78, F104 1.79, F65 1.81, F61 1.87, Cl191 2.34, Cl192 2.37", "Al36": "F106 1.73, F103 1.75, F92 1.76, F148 1.80, F143 1.81, F178 1.95", "F103": "Al36 1.75, Al16 1.81", "Si193": "F178 1.65, Cl195 1.98, Cl196 1.99, Cl197 2.02", "Cl194": "Al17 2.17"}, "bader_charges_e": {"Al16": 2.64, "Al18": 2.61, "Al36": 2.66, "F103": -0.89, "Si193": 3.12, "Cl194": -0.81}, "gap_eV": {"r²SCAN+rVV10": 4.75, "HSE06-D3(BJ)": 5.64}, "dipole_e_Å": 1.06, "other_bonds_since_the_reactants": "Al17–Cl194 and F178–Si193 formed"}, {"state": "the path's end", "is": "no minimum, but the point to which the atoms were dragged", "energy_eV": 1.43, "lengths_Å": {"Cl194–Al18": 2.34, "Si193–F103": 2.19, "Si193–Cl194": 4.41, "F103–Al16": 2.75, "F103–Al36": 1.77}, "other_bonds_since_the_reactants": "Al17–Cl194, Al31–Cl195 and F178–Si193 formed, and Al18–Cl192 parted"}, {"state": "the surface after the step", "is": "a minimum", "lengths_Å": {"Cl194–Al18": 3.84}, "bonded_neighbours_Å": {"Al16": "F100 1.78, F101 1.78, F104 1.81, F102 1.83, F178 1.84, Cl192 2.38", "Al18": "F105 1.78, F104 1.79, F65 1.81, F61 1.87, Cl191 2.33, Cl192 2.37", "Al36": "F106 1.71, F92 1.71, F178 1.74, F143 1.78, F148 1.79", "Cl194": "Al17 2.15"}, "bader_charges_e": {"Al16": 2.64, "Al18": 2.61, "Al36": 2.66, "Cl194": -0.81}, "gap_eV": {"r²SCAN+rVV10": 4.46, "HSE06-D3(BJ)": 5.36}, "band_edges_from_the_vacuum_eV": {"r²SCAN+rVV10": {"highest_filled": -7.79, "lowest_empty": -3.33}, "HSE06-D3(BJ)": {"highest_filled": -8.47, "lowest_empty": -3.11}}, "dipole_e_Å": 0.26, "other_bonds_since_the_reactants": "Al16–F178 and Al17–Cl194 formed"}, {"state": "the leaving gas", "is": "a molecule of SiCl₃F", "lengths_Å": {"Si193–F103": 1.57}, "bonded_neighbours_Å": {"F103": "Si193 1.57", "Si193": "F103 1.57, Cl196 2.01, Cl195 2.01, Cl197 2.01"}, "bader_charges_e": {"F103": -0.86, "Si193": 3.14}, "homo_lumo_gap_eV": {"r²SCAN+rVV10": 7.46, "HSE06-D3(BJ)": 8.18}}]}, "structures": {"about": "Positions in Å of the reacting groups and the atoms that hold them, with the vacuum along +z. The minima and saddles are r²SCAN+rVV10's. The slab is periodic in its plane, so two bonded atoms may be printed a cell apart.", "the path's start": "Al16 10.97 3.76 14.61; Al17 7.34 0.41 14.53; Al18 10.93 0.62 14.82; Al34 4.03 3.86 14.62; Al36 7.50 3.87 14.87; F61 10.99 -0.11 13.10; F65 12.66 0.15 15.01; F92 7.70 3.47 13.03; F100 12.70 4.05 14.48; F101 10.80 5.45 15.17; F102 10.59 4.24 12.91; F103 9.25 3.51 14.91; F104 11.25 2.12 13.89; F105 9.11 0.71 14.60; F106 7.14 2.07 15.07; F143 7.87 5.61 14.40; F148 5.75 4.15 14.44; F178 7.32 4.22 16.49; Cl191 10.50 -1.37 15.99; Cl192 11.08 2.12 16.54; Si193 5.26 2.65 18.70; Cl194 6.46 1.19 17.99; Cl195 3.78 1.84 19.80; Cl196 6.34 3.94 19.79; Cl197 4.32 3.79 17.25", "the saddle": "Al16 10.96 3.74 14.63; Al17 7.38 0.39 14.77; Al18 10.92 0.62 14.76; Al34 3.99 3.91 14.63; Al36 7.47 3.82 14.75; F61 11.06 -0.13 13.06; F65 12.65 0.17 15.02; F92 7.76 3.73 13.00; F100 12.70 4.08 14.44; F101 10.78 5.43 15.17; F102 10.53 4.21 12.92; F103 9.19 3.51 14.98; F104 11.28 2.12 13.86; F105 9.16 0.77 14.42; F106 7.00 2.15 14.69; F143 7.81 5.59 14.92; F148 5.75 4.26 14.51; F178 7.18 3.56 16.62; Cl191 10.48 -1.34 15.95; Cl192 11.11 2.21 16.49; Si193 6.29 2.94 17.95; Cl194 7.79 0.73 16.97; Cl195 5.49 1.39 18.94; Cl196 7.31 4.01 19.31; Cl197 4.53 3.86 17.28", "the surface after the step": "Al16 10.99 3.73 14.64; Al17 7.42 0.35 14.90; Al18 10.92 0.62 14.77; Al34 3.97 3.90 14.55; Al36 7.50 3.80 14.63; F61 11.07 -0.13 13.06; F65 12.66 0.19 15.03; F92 7.73 3.55 12.95; F100 12.71 4.08 14.39; F101 10.82 5.43 15.17; F102 10.52 4.20 12.93; F104 11.28 2.12 13.86; F105 9.17 0.79 14.45; F106 7.09 2.21 15.08; F143 7.79 5.55 14.81; F148 5.75 4.19 14.67; F178 9.19 3.56 15.00; Cl191 10.53 -1.36 15.94; Cl192 11.12 2.24 16.49; Cl194 7.82 0.27 17.01"}, "notes_on_the_results": {"doubts": ["By the path's end, Al18–Cl192 parted too. The equation doesn't show that, and the energies include it."]}, "run_times": ["search for low forms with the learned potential PET-MAD and D3(BJ), 3 runs (192 atoms): 1,493 to 2,279 s each on 16 vCPUs (AMD EPYC, Intel Xeon).", "r²SCAN+rVV10 relaxation, with the learned potential PET-MAD choosing the steps, 12 runs (192 to 197 atoms): 77 to 928 s each on 16 vCPUs (AMD EPYC, Intel Xeon).", "r²SCAN+rVV10 single point, with a search for lower electronic states, 16 runs (192 to 197 atoms): 85 to 239 s each on 16 vCPUs (AMD EPYC, Intel Xeon).", "search for a molecule's low forms with the learned potential OrbMol-v2, 2 runs (5 atoms): 13 to 18 s each on 8 vCPUs (AMD EPYC).", "search for the step's paths with the learned potential PET-MAD and D3(BJ) (197 atoms): 14,199 s on 16 vCPUs (AMD EPYC).", "r²SCAN+rVV10 relaxation of a molecule in the DFT code, with the learned potential PET-MAD choosing the steps, 3 runs (5 atoms): 16 to 30 s each on 8 vCPUs (AMD EPYC, Intel Xeon).", "r²SCAN+rVV10 single point of a molecule in the DFT code, with a search for lower electronic states, 5 runs (5 atoms): 22 to 44 s each on 8 vCPUs (AMD EPYC, Intel Xeon).", "r²SCAN+rVV10 search for saddles and their ends in the DFT code, with the learned potential PET-MAD choosing the steps (197 atoms): 4,212 s on 16 vCPUs (AMD EPYC).", "rev-vdW-DF2 single point of a molecule in the DFT code, with a search for lower electronic states, 4 runs (5 atoms): 15 to 82 s each on 8 vCPUs (AMD EPYC, Intel Xeon).", "RPBE single point of a molecule in the DFT code, with a search for lower electronic states, 4 runs (5 atoms): 8 to 53 s each on 8 vCPUs (AMD EPYC, Intel Xeon).", "HSE06-D3(BJ) single point of a molecule in the DFT code, with a search for lower electronic states, 4 runs (5 atoms): 16 to 43 s each on 8 vCPUs (AMD EPYC, Intel Xeon).", "ωB97M-V single point of a molecule in the DFT code, with a search for lower electronic states, 4 runs (5 atoms): 55 to 153 s each on 8 vCPUs (AMD EPYC, Intel Xeon).", "rev-vdW-DF2 single point, with a search for lower electronic states, 4 runs (192 atoms): 57 to 126 s each on 16 vCPUs (AMD EPYC, Intel Xeon).", "RPBE single point, with a search for lower electronic states, 4 runs (192 atoms): 40 to 176 s each on 16 vCPUs (AMD EPYC, Intel Xeon).", "HSE06-D3(BJ) single point, with a search for lower electronic states (192 atoms): 623 s on 16 vCPUs (Intel Xeon 6975P-C).", "ωB97M-V single point, with a search for lower electronic states (192 atoms): 3,460 s on 16 vCPUs (Intel Xeon).", "rev-vdW-DF2 single points on 4 structures in the DFT code, with a search for lower electronic states (197 atoms): 401 s on 16 vCPUs (AMD EPYC).", "RPBE single points on 4 structures in the DFT code, with a search for lower electronic states (197 atoms): 333 s on 16 vCPUs (Intel Xeon).", "HSE06-D3(BJ) single points on 4 structures in the DFT code, with a search for lower electronic states (197 atoms): 102 s on one H100.", "ωB97M-V single points on 4 structures in the DFT code, with a search for lower electronic states (197 atoms): 182 s on one H100.", "r²SCAN+rVV10 force constants by finite differences in the DFT code, 5 runs (192 to 197 atoms): 365 to 2,375 s each on 16 vCPUs (AMD EPYC, Intel Xeon).", "r²SCAN+rVV10 force constants by finite differences in the DFT code, 2 runs (5 atoms): 92 to 170 s each on 8 vCPUs (Intel Xeon).", "search for bound states with the learned potential PET-MAD and D3(BJ) (197 atoms): 422 s on 16 vCPUs (Intel Xeon).", "HSE06-D3(BJ) single point, with a search for lower electronic states, 3 runs (192 atoms): 16 to 19 s each on one H200.", "ωB97M-V single point, with a search for lower electronic states, 3 runs (192 atoms): 45 to 48 s each on one H200.", "r²SCAN+rVV10 relaxation of a molecule in the DFT code, with the learned potential OrbMol-v2 choosing the steps, 2 runs (5 atoms): 16 to 17 s each on 16 vCPUs (AMD EPYC)."]}